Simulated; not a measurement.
{"material": "amorphous La₄₀Ta₃₅Al₂₅ oxide", "nominal_atomic_percent": {"Al": 8.77, "La": 14.04, "O": 64.91, "Ta": 12.28}, "how_its_cells_were_made": "The learned potential PET-MAD-S 1.6 cooled 6 melts of about 103 atoms (starting temperature 4200 to 4500 K) at 92 to 98 K/ps, with its pressure corrected to DFT's, to 45% of their starting temperature, and then to 300 K in a few ps. VASP, in r²SCAN+rVV10 without spin, then relaxed each glass's atoms and volume at 0 K. Springs kept the hot anions from pairing. So fast a quench leaves more disorder than a real glass has, and the composition may really crystallise or unmix.", "cell": "Number 3 of 6. One cell's values scatter about the glass's.", "atoms_in_the_cell": {"Al": 9, "La": 14, "O": 67, "Ta": 13}, "structure": {"method": "A learned potential's quench, last relaxed in r²SCAN+rVV10 by our DFT code.", "cubic_cell_side_angstrom": 11.223, "positions_angstrom": {"Al": [[5.89, 7.69, 10.18], [10.73, 1.6, 3.15], [1.98, 9.34, 9.03], [10.25, 3.16, 9.45], [7.81, 10.07, 9.54], [2.86, 4.2, 7.39], [5.96, 4.71, 7.43], [8.7, 11.21, 1.35], [6.01, 2.0, 1.61]], "La": [[0.11, 0.25, 10.77], [2.33, 9.15, 5.17], [4.34, 10.63, 10.77], [3.88, 1.16, 7.36], [1.14, 6.04, 10.32], [6.63, 8.15, 6.57], [6.22, 4.83, 0.34], [8.88, 8.12, 0.52], [4.9, 4.22, 4.28], [9.83, 9.18, 4.15], [6.19, 10.2, 3.13], [8.81, 5.94, 8.79], [10.87, 0.91, 6.56], [8.36, 3.47, 4.82]], "O": [[10.95, 1.65, 8.98], [10.91, 7.07, 7.93], [8.94, 10.45, 10.98], [2.04, 5.75, 7.94], [1.95, 1.02, 5.8], [9.14, 7.19, 2.85], [5.51, 5.79, 2.43], [6.76, 10.01, 8.0], [8.64, 1.77, 6.4], [9.23, 10.64, 7.41], [8.5, 3.39, 9.15], [7.26, 6.66, 10.45], [11.13, 8.84, 0.87], [3.47, 3.16, 6.05], [1.69, 10.56, 2.46], [6.38, 2.96, 3.04], [6.31, 3.71, 6.05], [4.3, 5.35, 7.25], [2.45, 4.33, 10.95], [8.13, 5.21, 1.65], [6.83, 10.83, 5.41], [2.22, 4.49, 3.91], [6.16, 1.58, 7.6], [6.98, 2.57, 0.09], [8.49, 9.77, 2.33], [1.35, 1.76, 3.06], [9.73, 4.97, 6.31], [4.69, 6.83, 0.0], [10.08, 6.08, 11.14], [5.12, 7.69, 8.63], [4.62, 3.11, 0.85], [9.07, 8.18, 6.26], [7.8, 0.66, 9.25], [4.62, 0.66, 1.74], [7.07, 8.26, 4.27], [3.39, 6.86, 3.54], [7.13, 0.62, 1.74], [9.8, 3.2, 2.68], [4.2, 7.88, 6.12], [2.08, 9.77, 11.0], [0.27, 9.77, 8.94], [3.58, 2.22, 3.79], [2.39, 1.34, 0.07], [2.64, 7.73, 9.54], [6.24, 8.02, 1.9], [6.43, 9.33, 10.56], [0.11, 9.63, 6.12], [8.85, 8.58, 9.07], [1.0, 8.17, 3.36], [10.42, 3.43, 11.21], [7.2, 5.55, 4.49], [3.88, 9.13, 1.77], [3.16, 10.66, 8.76], [11.11, 2.63, 4.8], [2.27, 7.05, 1.33], [10.15, 0.28, 4.23], [10.96, 4.6, 8.71], [1.23, 3.85, 6.52], [7.04, 6.06, 7.46], [2.17, 8.58, 7.36], [4.93, 1.52, 9.92], [10.24, 0.81, 1.57], [5.93, 4.01, 9.08], [3.06, 2.98, 8.68], [0.26, 5.43, 2.2], [0.85, 6.36, 5.21], [3.84, 10.76, 4.18]], "Ta": [[1.54, 6.2, 3.4], [1.62, 8.93, 1.47], [1.83, 2.73, 4.83], [7.34, 6.76, 3.14], [10.22, 8.92, 7.59], [0.16, 5.45, 6.84], [3.49, 7.19, 7.78], [9.94, 4.6, 1.38], [4.35, 7.28, 1.82], [6.88, 2.3, 9.45], [7.5, 0.34, 6.98], [3.09, 0.67, 2.88], [3.37, 2.75, 10.65]]}}, "density": {"method": "The volume that VASP's r²SCAN+rVV10 gave after the learned potential's quench.", "known_error": "It was 4% from the measured density (root mean square) in 45 oxide glasses and dense films.", "g_per_cm3": 6.59}, "thermal_conductivity": {"method": "Calculated by the harmonic theory of Allen and Feldman, in r²SCAN+rVV10 without spin, by our plane-wave PAW DFT code. That relaxed the cell's atoms again at its volume, to 0.003 eV/Å, and found its force constants by perturbation theory, at 500 eV and Γ. They were interpolated to 4×4×4 wavevectors, with the long-ranged forces of the Born charges. A mode's diffusivity sums its couplings to the others by the heat flux, and we gave that sum's delta function a Gaussian's standard deviation of 1.1 meV, which is four spacings of the lower half of the modes. The modes have Bose–Einstein statistics, and the structure is frozen at every temperature. Anharmonicity, the long free paths of sound waves, any electrons' heat and a film's interfaces are left out.", "known_error": "It usually reads low, and it failed its check on films. For about 55 bulk oxide glasses at room temperature, it gave a median 0.8 of the measured value, and 0.65 to 1.1 for eight in ten. About a quarter of those were measured as diffusivities, which we multiplied by our own heat capacities. For 19 oxide and nitride films the median was 0.8 too, but that range was 0.5 to 1.6, and it predicted the changes between one laboratory's films no better than assuming none. In–Zn and In–Ga–Zn oxides read 0.45 to 0.75, and no oxide of Hf or Zr could be checked. Other temperatures are nearly unchecked, and the cold values can be much lower still, as Si₃N₄'s was at 100 K.", "at_300_k_w_per_m_k": 0.736, "along_x_y_and_z_at_300_k_w_per_m_k": [0.747, 0.765, 0.694], "by_temperature_w_per_m_k": {"100 K": 0.373, "150 K": 0.508, "200 K": 0.608, "250 K": 0.682, "300 K": 0.736, "400 K": 0.804, "500 K": 0.842, "600 K": 0.866}}, "dielectric_response": {"method": "Perturbation theory in r²SCAN+rVV10 by our DFT code, on a shifted 2×2×2 mesh, with the ions' part from the harmonic modes at Γ. One soft mode can dominate that part in a cell.", "known_error": "These weren't themselves checked against measurements. In 356 oxide cells both constants were a median 2% above those of a method in VASP, whose static constant erred by about 25% against measured oxides. That one was 1.6 to 1.8 times too high for five of nine films with much La or Zr, and only 0.4 to 0.6 of the four highest measured constants, those of Nb₂O₅, SrTa₂O₆, LaLuO₃ and a bismuth borate.", "electronic_dielectric_constant": 4.01, "static_dielectric_constant": 18.9, "mean_born_charges_e": {"Al": 2.99, "La": 4.21, "O": -2.38, "Ta": 5.65}}, "run_times": ["r²SCAN+rVV10 relaxation, perturbation theory with a field and Allen–Feldman sums in our DFT code (103 atoms): 722 s on 16 vCPUs (AMD EPYC)."]}